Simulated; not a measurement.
{"formula": "Ca2SiO4", "space_group": "P2_1/m", "property": "effective masses", "method": {"name": "r²SCAN without spin–orbit coupling or phonons, as the bare bands' conductivity masses, averaged over each edge's carriers at 300 K", "program": "The DFT code and BoltzTraP2 26.3.1", "known_error": "In our tests against HSE06 with spin–orbit coupling, r²SCAN's mean masses were 8% off for the electrons of 12 semiconductors and 13% off for the holes of nine, which were mostly too light."}, "notes": ["A carrier's mass is the harmonic mean over directions.", "The distance to the next band is the least at one k-point, among the states within 0.1 eV of the edge.", "Values are capped at 50 mₑ. A heavier mass is only rough, and the interpolation's noise can make it far too light.", "Coordinates of k are in the reciprocal axes of the conventional cell.", "The remaining notes are on the crystal's structure and ground state.", "The gap in r²SCAN is typically 20 to 30% too narrow, by our tests."], "structure": {"cell": {"a": 5.363, "b": 5.573, "c": 6.421, "beta": 108.7}, "sites": [["Ca", "2e", 0.1833, 0.25, 0.0307], ["Ca", "2e", 0.2875, 0.25, 0.5707], ["Si", "2e", 0.7453, 0.25, 0.1982], ["O", "2e", 0.5482, 0.25, 0.3452], ["O", "2e", 0.5787, 0.25, 0.9368], ["O", "4f", 0.0513, 0.5217, 0.7463]], "relaxed_in": "r²SCAN", "starting_structure": "a calculated one from the Open Quantum Materials Database"}, "values": {"electron_mass_mₑ": 0.58, "electron_masses_by_direction_mₑ": {"along b": 0.46, "at 7° from c": 0.61, "at 7° from the normal to the bc plane": 0.72}, "electron_density_of_states_mass_mₑ": 0.57, "effective_density_of_conduction_states_at_300_K_per_cm3": 1.1e+19, "conduction_bottom_at": "Γ", "distance_to_the_next_conduction_band_eV": 1.16, "hole_mass_mₑ": 2.9, "hole_masses_by_direction_mₑ": {"along b": 1.5, "along [101]": 2.8, "at 11° from [10−1]": "over 50"}, "hole_density_of_states_mass_mₑ": 6.0, "effective_density_of_valence_states_at_300_K_per_cm3": 3.7e+20, "valence_top_at": "zone-boundary point k = (0.5, 0, −0.5)", "distance_to_the_next_valence_band_eV": 0.29}, "ground_state": {"method": "r²SCAN", "program": "dft", "energy_above_hull_meV_per_atom": 77, "magnetic_order": "none"}, "notes_on_the_results": {"notes": ["The valence band comes within 0.02 eV of its top at Γ too.", "Holes, whose edge lies at the zone-boundary point k = (0.5, 0, −0.5): 1.50 mₑ along b, 2.79 along [101] and 170 at 11° from [10−1], with a harmonic mean of 2.92. Their band comes within 0.02 eV of that edge at Γ, where the gap counts as direct. Their density-of-states mass, with all bands and valleys, is 6.01 mₑ. At the edge's own wavevector, the next band lies 0.46 eV lower. Among the states within 0.1 eV of the edge, that vertical distance falls to about 0.29 eV.", "The remaining notes are on the crystal's structure and ground state.", "The crystal lies 77 meV per atom above another structure of this formula, a measured one (COD 9014595) in space group Pnma."]}, "run_times": {"this_property": ["r²SCAN single point with band energies, 5 runs (14 atoms, 48 k-points): from 6 s (bands at 164 k-points) to 11 s (bands at 320 k-points) on 16 vCPUs, summing to 42 s.", "r²SCAN single point with band energies (14 atoms, 48 k-points, bands at 1 k-point): 7 s on 4 vCPUs (AMD EPYC).", "BoltzTraP2, band interpolation and Boltzmann transport (14 atoms, 5 bands, 494 irreducible k-points): 9 s on 4 vCPUs (AMD EPYC).", "Together these used 12 vCPU-minutes."]}}